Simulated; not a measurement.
{"formula": "MnInTaO6", "space_group": "P4_2nm", "property": "electric field gradients and quadrupole couplings", "method": {"name": "r²SCAN+U (U = 1.7 eV on Mn)", "program": "dft", "known_error": "In our tests on 74 crystals, none a known magnet or with a U, 83 quadrupole couplings lay typically 10% from the measured ones, but small ones can be far off, and in four salts with nearly degenerate d orbitals Fe's Mössbauer splittings were mostly 1.6 to 3 times too large."}, "notes": ["The gradients are for atoms at rest. Vzz is the tensor's principal value of largest size. A coupling is the size of eQVzz/h, for the isotope's tabulated quadrupole moment Q (Stone, IAEA, INDC(NDS)-0833, 2021). A site's number counts its element's sites in the structure's order.", "Spin–orbit coupling is left out, which can move the gradients at and beside In and Ta. In our tests it moved some heavy elements' by next to nothing, and Bi's in Bi₂Se₃ by over half.", "The gradients are those of the magnetic state, whose order, uneven filling of the orbitals or slight distortion can give a site a gradient or an asymmetry that the structure's symmetry forbids. Where it makes a site's atoms differ, the largest is given. An NQR line leaves out the hyperfine field of that order, which would split it.", "The remaining notes are on the crystal's structure and ground state.", "In our tests on oxides, the gap in r²SCAN with a U missed measured ones by 0.5 eV on average, and was about as often too wide as too narrow.", "r²SCAN+U can choose the wrong magnetic order, or give one to a crystal that really has none."], "caution": "Some of these results are doubtful; see the notes after them.", "values": {"sites": {"Mn": {"Vzz_1e21_V_per_m2": 0.5, "asymmetry": 0.81, "isotope": "55Mn", "quadrupole_coupling_size_MHz": 3.99, "highest_NQR_line_MHz": 1.09}, "In": {"Vzz_1e21_V_per_m2": 5.31, "asymmetry": 0.08, "Vzz_axis": "at right angles to c", "isotope": "115In", "quadrupole_coupling_size_MHz": 99.2, "highest_NQR_line_MHz": 16.5}, "Ta": {"Vzz_1e21_V_per_m2": 8.44, "asymmetry": 0.6, "isotope": "181Ta", "quadrupole_coupling_size_MHz": 647, "highest_NQR_line_MHz": 134}, "O1": {"Vzz_1e21_V_per_m2": 6.69, "asymmetry": 0.8, "isotope": "17O", "quadrupole_coupling_size_MHz": 4.14, "highest_NQR_line_MHz": 1.13}, "O2": {"Vzz_1e21_V_per_m2": -7.43, "asymmetry": 0.66, "isotope": "17O", "quadrupole_coupling_size_MHz": 4.6, "highest_NQR_line_MHz": 1.29}, "O3": {"Vzz_1e21_V_per_m2": -7.69, "asymmetry": 0.96, "isotope": "17O", "quadrupole_coupling_size_MHz": 4.76, "highest_NQR_line_MHz": 1.27}}}, "structure": {"cell": {"a": 4.682, "c": 9.207}, "sites": [["Mn", "2a", 0, 0, 0], ["In", "2a", 0, 0, 0.3323], ["Ta", "2a", 0, 0, 0.6637], ["O", "4c", 0.1802, 0.1802, 0.8382], ["O", "4c", 0.1996, 0.1996, 0.1505], ["O", "4c", 0.2125, 0.2125, 0.5139]], "relaxed_in": "r²SCAN+U (U = 1.7 eV on Mn)", "starting_structure": "a calculated one from the Alexandria database"}, "ground_state": {"method": "r²SCAN+U", "program": "dft", "energy_above_hull_meV_per_atom": 62, "magnetic_order": "antiferromagnetic"}, "notes_on_the_results": {"notes": ["Among the atoms of In, Vzz lies along 2 different directions.", "By Löwdin's projections, In's p orbital along the axis of Vzz holds 0.38 electrons, and the two across it 0.41 each on average. These counts move charge from anions to cations, so they compare only between sites with like neighbours, and to about 0.03 electron. In our tests an imbalance of under 0.2 electron followed the gradient poorly.", "Where the asymmetry is near 1, Vzz's sign and axis say little."]}, "run_times": {"this_property": ["r²SCAN+U single point with electric field gradients (36 atoms, 100 k-points, spin-polarised): 31 s on 16 vCPUs (AMD EPYC).", "r²SCAN+U single point (36 atoms, 100 k-points, spin-polarised): 47 s on 16 vCPUs (AMD EPYC).", "Together these used 21 vCPU-minutes."]}}